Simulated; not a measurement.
{"formula": "TiCu3", "space_group": "Pmmn", "property": "surface energy and work function", "of": {"face": "(1 0 0)", "termination": "TiCu3, with TiCu3 at 2.14 Å beneath it as cut"}, "method": {"name": "r²SCAN on a slab", "program": "dft", "known_error": "In our r²SCAN tests, work functions were 0.2 eV too low on average and up to 0.7 (37 faces of 16 crystals), and five elements' mean surface energies within 21% of measurement; compounds' are untested."}, "notes": ["The surface stress is rough: in our test on one face of a metal, it went from 0.8 to 1.9 N/m with the mesh and the thickness.", "The cut breaks 25.4 Cu–Cu (2.59 to 2.62 Å) and 25.4 Ti–Cu (2.61 to 2.63 Å) bonds per nm², for the two new faces together.", "The slab is bare and stoichiometric. A learned potential (PET-OMat) chose its cut and starting positions, from which r²SCAN relaxed it. A reconstruction may have been missed, and no other thickness was tried."], "values": {"surface_energy_J_per_m2": 1.94, "work_function_eV": 4.64, "tensile_surface_stress_averaged_over_directions_N_per_m": 2.0, "outer_atoms_move_out_from_slab_middle_A": {"Ti": -0.01, "Cu": -0.04}}, "structure": {"origin_choice": 2, "cell": {"a": 4.273, "b": 5.374, "c": 4.389}, "sites": [["Ti", "2a", 0.25, 0.25, 0.1598], ["Cu", "2b", 0.25, 0.75, 0.182], ["Cu", "4e", 0.25, 0.5035, 0.6667]], "relaxed_in": "r²SCAN", "starting_structure": "a calculated one from the Materials Project", "slab": {"atoms": 24, "thickness_A": 12.8, "surface_cell": {"a": 4.39, "b": 5.37, "gamma": 90.0}}}, "ground_state": {"method": "r²SCAN", "program": "dft", "energy_above_hull_meV_per_atom": 7, "magnetic_order": "none"}, "run_times": {"this_property": ["The learned potential PET-OMat, screening and relaxations of candidate slabs, 4 runs (at most 112 atoms): from 25 s (1 face) to 2.1 min (13 faces) on 16 vCPUs (Intel Xeon), summing to 3.7 min.", "r²SCAN relaxation in a fixed cell, 4 runs (cell with vacuum): from 65 s (24 atoms, 63 k-points, 4 steps) to 4.9 min (48 atoms, 45 k-points, 4 steps) on 16 vCPUs, summing to 14 min.", "r²SCAN single point, 8 runs: from 11 s (8 atoms, 2,145 k-points) to 3.6 min (48 atoms, 91 k-points, cell with vacuum) on 16 vCPUs, summing to 8.9 min.", "Together these used 7.2 vCPU-hours.", "These runs were for 4 cuts of its faces together."]}}